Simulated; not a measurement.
{"formula": "Ca3Ir2Sn4", "space_group": "C2/m", "property": "Bader charges", "method": {"name": "r²SCAN, with Bader's analysis of the density", "program": "our DFT code", "known_error": "In our tests on over 100 crystals, our DFT code's and VASP's mean charges of an element differed by 0.01 e in the median, and by about 0.3 e at most, in perchlorates, where our DFT code's match a calculation with all the electrons."}, "notes": ["Sites are numbered by element in the order of the structure's list, and are given only where an element's atoms differ by 0.05 e or more.", "A Bader charge is not an oxidation state: in a salt it's usually smaller, and in an alloy it also counts how the atoms share the space.", "Our own script averages the atoms' charges, and gives any maximum of the density on a bond between two like atoms of a non-metal or metalloid to those atoms.", "Electrons between the atoms, as in an electride, count as an atom's unless the density has a maximum there.", "The values leave out spin–orbit coupling."], "caution": "The crystal's structure or ground state is in some doubt; see the notes after the results.", "values": {"mean_charges_e": {"Ca": 1.41, "Ir": -1.54, "Sn": -0.29}, "charges_of_unlike_sites_e": {"Sn1": 0.06, "Sn2": -0.63}, "mean_basin_volumes_Å3": {"Ca": 14.8, "Ir": 30.6, "Sn": 29.8}}, "structure": {"cell": {"a": 11.154, "b": 4.681, "c": 9.1, "beta": 108.85}, "sites": [["Ca", "2a", 0, 0, 0], ["Ca", "4i", 0.3804, 0, 0.3138], ["Ir", "4i", 0.3381, 0, 0.6744], ["Sn", "4i", 0.1199, 0, 0.4252], ["Sn", "4i", 0.2844, 0, 0.9265]], "relaxed_in": "r²SCAN", "starting_structure": "a calculated one from the Alexandria database"}, "ground_state": {"method": "r²SCAN", "program": "our DFT code", "energy_above_hull_meV_per_atom": 75, "magnetic_order": "none"}, "notes_on_the_results": {"notes": ["The remaining notes are on the crystal's structure and ground state.", "Started from a learned potential's guess instead, DFT relaxes the crystal into another form, with space group C2/m and 22.79 Å³ per atom, which is 20 meV per atom lower, and which the energy above the hull doesn't count."]}, "run_times": {"this_property": ["Our DFT code, r²SCAN single point with Bader charges (9 atoms, 480 k-points): 18 s on 16 vCPUs (AMD EPYC)."]}}